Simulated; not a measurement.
{"formula": "Ba2ZnGe3", "space_group": "P6_3/mmc", "property": "plasma frequency and Fermi velocity", "method": {"name": "r²SCAN", "program": "The DFT code and BoltzTraP2 26.3.1", "known_error": "In our tests on 28 metals, its plasma frequencies missed the measured ones by 13% in the median and were mostly too high, most of all in the magnets Fe and FeSn, at 1.7 and 2.6 times the measured."}, "notes": ["BoltzTraP2 interpolated the bands from 13585 irreducible k-points. The sums over the Fermi surface are at 300 K, without spin–orbit coupling. The plasma frequency is Drude's, unscreened. All electrons are taken to have one mean free path λ, which isn't calculated. Correlations that make electrons heavier are left out."], "caution": "Some of these results are doubtful; see the notes after them.", "values": {"plasma_frequency_eV": 1.14, "rms_fermi_velocity_1e5_m_per_s": 3.02, "resistivity_times_mean_free_path_1e-16_ohm_m2": 129, "lowest_plasma_frequency_eV": 0.72, "highest_plasma_frequency_eV": 1.31, "resistivity_times_mean_free_path_along_best_axis_1e-16_ohm_m2": 100, "resistivity_times_mean_free_path_along_worst_axis_1e-16_ohm_m2": 305}, "structure": {"cell": {"a": 4.36, "c": 20.239}, "sites": [["Ba", "4e", 0, 0, 0.1286], ["Zn", "2c", "1/3", "2/3", 0.25], ["Ge", "2d", "1/3", "2/3", 0.75], ["Ge", "4f", "1/3", "2/3", 0.0222]], "relaxed_in": "r²SCAN", "starting_structure": "a calculated one, made by putting other elements into a structure from the Materials Project or the Crystallography Open Database and relaxing it with the learned potential PET-OMat"}, "ground_state": {"method": "r²SCAN", "program": "dft", "energy_above_hull_meV_per_atom": 18, "magnetic_order": "none"}, "notes_on_the_results": {"notes": ["The plasma frequency is 1.31 eV in the ab plane and 0.72 along c, with a root mean square of 1.14. On their own k-mesh, these sums have 0.15 states per eV and atom at the Fermi level.", "The resistivity times λ is 100 × 10⁻¹⁶ Ω m² in the ab plane and 305 along c, with a harmonic mean of 129.", "These figures aren't quite converged: between the two densest k-meshes that were used, the lowest, the middle and the highest plasma frequency differ by 0.06, 0.02 and 0.02 eV, and their root mean square by 2%.", "In this method it has few carriers, whose number rests on a slight overlap of the bands, so these figures are only rough."]}, "run_times": {"this_property": ["r²SCAN single point with band energies (12 atoms, 162 k-points, bands at 32 k-points): 26 s on 4 vCPUs (AMD EPYC).", "r²SCAN single point with band energies, 21 runs (12 atoms, 162 k-points): from 12 s (bands at 81 k-points) to 2.4 min (bands at 2,265 k-points) on 16 vCPUs (AMD EPYC), summing to 20 min.", "BoltzTraP2, band interpolation and Boltzmann transport, 6 runs (12 atoms, 7 bands): from 2 s (32 irreducible k-points) to 42 s (2,317 irreducible k-points) on 4 vCPUs (Intel Xeon), summing to 61 s.", "BoltzTraP2, band interpolation and Boltzmann transport, 2 runs (12 atoms, 7 bands): 4.6 min (6,450 irreducible k-points) and 21 min (13,585 irreducible k-points) on 32 vCPUs.", "Together these used 19 vCPU-hours."]}}